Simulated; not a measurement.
{"formula": "Hg2(H4TeO6)(H6TeO6)·2H2O", "space_group": "P-1", "property": "Bader charges", "method": {"name": "r²SCAN+rVV10, with Bader's analysis of the density", "program": "our DFT code", "known_error": "In our tests on over 100 crystals, our DFT code's and VASP's mean charges of an element differed by 0.01 e in the median, and by about 0.3 e at most, in perchlorates, where our DFT code's match a calculation with all the electrons."}, "notes": ["Sites are numbered by element in the order of the structure's list, and are given only where an element's atoms differ by 0.05 e or more.", "A Bader charge is not an oxidation state: in a salt it's usually smaller, and in an alloy it also counts how the atoms share the space.", "Our own script averages the atoms' charges, and gives any maximum of the density on a bond between two like atoms of a non-metal or metalloid to those atoms.", "The values leave out spin–orbit coupling.", "The remaining notes are on the crystal's structure and ground state.", "The gap in r²SCAN+rVV10 is typically 20 to 30% too narrow, by our tests."], "structure": {"cell": {"a": 6.001, "b": 6.562, "c": 8.736, "alpha": 91.34, "beta": 106.55, "gamma": 95.31}, "sites": [["Hg", "2i", 0.321, 0.0544, 0.4014], ["H", "2i", 0.0783, 0.2606, 0.718], ["H", "2i", 0.1271, 0.7266, 0.7438], ["H", "2i", 0.1916, 0.3565, 1.014], ["H", "2i", 0.283, 0.4984, 0.3356], ["H", "2i", 0.3809, 0.6656, 0.1348], ["H", "2i", 0.4356, 1.0357, 0.0885], ["H", "2i", 0.4683, 0.5151, 0.7938], ["Te", "1a", 0, 0, 0], ["Te", "1g", 0, 0.5, 0.5], ["O", "2i", 0.026, 0.24, 0.6004], ["O", "2i", 0.038, 0.1241, 0.2017], ["O", "2i", 0.1103, 0.2556, 0.9248], ["O", "2i", 0.2133, 0.6352, 0.6926], ["O", "2i", 0.2672, 0.442, 0.4368], ["O", "2i", 0.3217, 0.9162, 0.0695], ["O", "2i", 0.3721, 0.5237, 0.1662]], "relaxed_in": "r²SCAN+rVV10", "starting_structure": "a calculated one from the Materials Project"}, "values": {"mean_charges_e": {"Hg": 0.66, "H": 0.64, "Te": 3.47, "O": -1.23}, "charges_of_unlike_sites_e": {"H1": 0.64, "H2": 0.65, "H3": 0.65, "H4": 0.65, "H5": 0.64, "H6": 0.6, "H7": 0.64, "O1": -1.23, "O2": -1.17, "O3": -1.25, "O4": -1.25, "O5": -1.22, "O6": -1.22, "O7": -1.26}, "mean_basin_volumes_Å3": {"Hg": 26.5, "H": 1.9, "Te": 8.5, "O": 16.4}}, "ground_state": {"method": "r²SCAN+rVV10", "program": "our DFT code", "energy_above_hull_meV_per_atom": 19, "magnetic_order": "none"}, "run_times": {"this_property": ["Our DFT code, r²SCAN+rVV10 single point with Bader charges (32 atoms, 120 k-points): 20 s on 16 vCPUs (AMD EPYC)."]}}